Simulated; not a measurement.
{"formula": "Hf2ZrPd2", "space_group": "P4/mbm", "property": "optical response and colour of a metal", "method": {"name": "r²SCAN", "program": "dft", "known_error": "In our tests on 21 metals, its reflectance near 633 nm missed the measured one by 4 percentage points in the median, but by 19 to 28 in copper, TiN and AuAl₂, and in an earlier test by 38 in VN."}, "notes": ["The spectrum is that of independent particles, without local fields or spin–orbit coupling. The free electrons' damping isn't calculated, but taken as 0.1 eV. The transitions between bands are smeared by 0.1 eV, and their lifetimes, which would smooth peaks and dips, are left out.", "A reflectance is a flat surface's at normal incidence, and the colour is that of its mirror reflection in daylight. They and ε are means over polarisations. The film is free-standing and has that mean ε, and the sunlight is AM1.5G. The sphere is far smaller than the wavelength, and a value for a range is a mean over photon energy.", "The lowest plasmon is taken as the first energy at which ε₁ rises through zero with an ε₂ under 2, or under 5 if that zero is sharp. The strongest peak of energy loss can lie far higher. Over 8 eV ε₁ often grazes zero, so the plasmon can be many eV wide, and another zero could have counted. Its energy hasn't been tested against measurement."], "values": {"unscreened_plasma_energy_of_free_electrons_eV": 2.56, "least_unscreened_plasma_energy_over_polarisations_eV": 2.31, "polarisation_of_plasmon_and_onset": "along c", "lowest_plasmon_eV": 14.41, "interband_onset_eV": null, "reflectance_percent": {"450 nm": 51, "550 nm": 60, "633 nm": 61, "650 nm": 61}, "permittivity_at_633_nm": {"ε1": -7.4, "ε2": 21}, "interband_ε2": {"0.5 eV": 72, "0.75 eV": 61, "1 eV": 57, "1.25 eV": 42, "1.5 eV": 34, "2 eV": 20, "3 eV": 7.8, "5 eV": 9.9}, "plasmonic_quality_−ε1/ε2_at_633_nm": 0.36, "colour_CIELAB": {"L*": 82, "a*": -4, "b*": 9, "C*": 9}, "sunlight_absorbed_by_an_opaque_piece_percent": 38, "daylight_through_a_10_nm_film_percent": 25, "width_of_hyperbolic_range_eV": 0.0, "absorption_of_a_small_sphere_in_water_um2_per_um3": {"400 to 700 nm": 21, "700 to 1350 nm": 4.0}, "mean_interband_ε2_from_800_to_2500_nm": 52}, "structure": {"cell": {"a": 7.691, "c": 3.282}, "sites": [["Hf", "4g", 0.1682, 0.6682, 0], ["Zr", "2b", 0, 0, 0.5], ["Pd", "4h", 0.3719, 0.8719, 0.5]], "relaxed_in": "r²SCAN", "starting_structure": "a calculated one from the Alexandria database"}, "ground_state": {"method": "r²SCAN", "program": "dft", "energy_above_hull_meV_per_atom": 68, "magnetic_order": "none"}, "notes_on_the_results": {"notes": ["The free electrons' plasma energy is 2.56 eV (2.3 across c and 3.0 along c). The plasmon is given for light polarised along c, where the crystal conducts best. That polarisation's ε₁ first rises through zero at 0.53 eV, but with an ε₂ of 93 that is too damped to count as a plasmon. The lowest zero that is sharp, or has little loss, is the plasmon at 14.41 eV.", "Up to 8 eV, the mean ε₂ of the transitions between bands has a local peak of 13 at 4.4 eV. For light polarised along c, the ε₂ of the transitions between bands is already over 1 at 0.3 eV, the lowest energy that is looked at, so no onset is given. A clear window, in which it stays under 1 just above the plasmon, is looked for only where the plasmon lies under 5 eV.", "At 633 nm, by axis, ε is −3.1 + 18i across c and −16 + 27i along c. Depending on the polarisation, it reflects 55% across c and 71% along c, a contrast of 15 points by the unrounded values.", "Between 0.5 and 5 eV, a small sphere of it in water absorbs with its most prominent peak at 2.93 eV, where its cross-section for each volume is 37 μm² per μm³ and ε is −3.2 + 6.5i for the polarisation that absorbs most. By 5 eV that cross-section has risen further, to 53. The sphere's plasmon needs ε₁ near −3.5 and a small ε₂.", "From 0.67 eV to 1.09 eV, ε₁ is negative for one polarisation and positive for another, and that is the widest of several such stretches. But to count as hyperbolic it has to be larger in size than ε₂ in both, and no such range is 0.05 eV wide. Within that stretch it comes nearest at 0.80 eV, where ε is 15 + 49i across c and −13 + 74i along c."]}, "run_times": {"this_property": ["r²SCAN single point with independent-particle optics (10 atoms, 288 k-points, 144-point k-mesh for the optics, 209 bands, k·p interpolation between the k-points): 2.5 min on 4 vCPUs (Intel Xeon)."]}}